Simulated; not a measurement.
{"formula": "MnPt6Cu", "space_group": "P4/mmm", "property": "orbital make-up of the electronic states", "method": {"name": "r²SCAN, with Löwdin's projections of the states", "program": "our DFT code", "known_error": "In our tests on 61 crystals, our DFT code and VASP agreed within 0.05 eV on a centre and 1 point on a share nine times in ten, but another choice of orbitals often changes a share by 10 to 60% of itself, and typically moves a centre by 0.1 eV, or by 0.3 for an early metal's d and 0.7 for a metal's p."}, "notes": ["Our DFT code projects the states on free atoms' orbitals, made orthogonal by Löwdin's method, and our own script averages over energy, so counts and shares are approximate.", "A shell's centre is the mean energy of the middle 80% of its filled states, over all its element's atoms, and its marks are the means around their 10% and 90% points. Its count includes its share of the bonds, so a formally empty shell has one too.", "Energies are from the Fermi level, and states are counted down to −12 eV. A shell may have gaps between its marks, so its centre is a mean and needn't be a level. Weight in a distant band can pull a mark far out, and the centre too.", "Densities of states are of both spins, and are converged to about 5%, except beside narrow peaks and in dips. Those at the Fermi level are averaged over about 0.1 eV, so beside a steep edge they take in its tail.", "The rest of the states lies in shells that aren't named, such as most elements' outer s, or in no orbital, as between the atoms. Most metals' empty p shells aren't projected on, so their neighbours' counts and shares take in part of that weight.", "These states are calculated without spin–orbit coupling, which would split Pt 5d.", "The remaining notes are on the crystal's structure and ground state.", "r²SCAN can give a metal moments that are too large, or that the real one lacks, and can choose the wrong order."], "caution": "The crystal's structure or ground state is in some doubt; see the notes after the results.", "structure": {"cell": {"a": 3.89, "c": 7.764}, "sites": [["Mn", "1a", 0, 0, 0], ["Pt", "1c", 0.5, 0.5, 0], ["Pt", "1d", 0.5, 0.5, 0.5], ["Pt", "4i", 0, 0.5, 0.2524], ["Cu", "1b", 0, 0, 0.5]], "relaxed_in": "r²SCAN", "starting_structure": "a calculated one from the Alexandria database"}, "values": {"filled_shells": {"Mn 3d": {"electrons_per_atom": 5.5, "centre_eV": -2.98, "lower_mark_eV": -5.4, "upper_mark_eV": -1.0}, "Pt 5d": {"electrons_per_atom": 9.0, "centre_eV": -3.49, "lower_mark_eV": -6.0, "upper_mark_eV": -0.9}, "Cu 3d": {"electrons_per_atom": 9.7, "centre_eV": -2.32, "lower_mark_eV": -4.1, "upper_mark_eV": -1.0}}, "states_at_the_fermi_level_per_eV_per_atom": 0.81, "mean_states_per_eV_per_atom_in_ranges_from_the_fermi_level": {"−1.5 to 0 eV": 1.21, "−0.3 to 0 eV": 0.69, "0 to 0.3 eV": 0.83, "0 to 1.5 eV": 0.42}, "shares_at_the_fermi_level_percent": {"Pt 5d": 77, "Cu 3d": 4, "Mn 3d": 4, "the rest": 15}, "states_at_the_fermi_level_per_eV_per_atom_of_its_element": {"Mn 3d": 0.25, "Pt 5d": 0.83, "Cu 3d": 0.25}}, "ground_state": {"method": "r²SCAN", "program": "our DFT code", "energy_above_hull_meV_per_atom": 1, "magnetic_order": "antiferromagnetic"}, "notes_on_the_results": {"notes": ["Within 1.5 eV of the Fermi level the density of states, per eV and atom and averaged over about 0.1 eV, is highest (1.96) at −0.90 eV. Within 1.5 eV of the Fermi level it is lowest (0.12) at +1.35 eV.", "The remaining notes are on the crystal's structure and ground state.", "Learned potentials relaxed some other structures of this formula and put them higher, and DFT didn't calculate them, so one may still be lower."]}, "run_times": {"this_property": ["Our DFT code, r²SCAN single point with density of states (16 atoms, 243 k-points, 1,445-point k-mesh for the density of states, spin-polarised): 44 s on 16 vCPUs (AMD EPYC)."]}}